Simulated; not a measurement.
{"formula": "MnAu2Zn2", "space_group": "C2/m", "property": "Mössbauer parameters", "of": {"nucleus": "197Au"}, "method": {"name": "r²SCAN", "program": "dft", "known_error": "Those of linear gold(I) were 11 to 38% too small, and those of square-planar gold(III) up to 1.9 mm/s off, most of all where the measured one is near zero. These runs use the DFT code's usual PAW data, as the ground state did."}, "notes": ["The hyperfine field rests on the calculated magnetic order, leaves out its orbital and dipolar parts, which can be as large, and isn't given as a value. It has hardly been tested at this nucleus, and may be several times off.", "Spin–orbit coupling is left out, which can move the gradients at and beside Au. In our tests it moved some heavy elements' by next to nothing, and Bi's in Bi₂Se₃ by over half.", "The gradients are those of the magnetic state, whose order, uneven filling of the orbitals or slight distortion can give a site a gradient or an asymmetry that the structure's symmetry forbids.", "The remaining notes are on the crystal's structure and ground state.", "r²SCAN can give a metal moments that are too large, or that the real one lacks, and can choose the wrong order."], "values": {"sites": {"Au": {"isomer_shift_mm_per_s": null, "quadrupole_splitting_mm_per_s": 0.81, "Vzz_1e21_V_per_m2": 7.07, "asymmetry": 0.74, "Vzz_axis": "along b", "contact_hyperfine_field_T": null}}}, "structure": {"cell": {"a": 9.061, "b": 3.875, "c": 6.163, "beta": 133.81}, "sites": [["Mn", "2a", 0, 0, 0], ["Au", "4i", 0.2124, 0, 0.6336], ["Zn", "4i", 0.4132, 0, 0.2169]], "relaxed_in": "r²SCAN", "starting_structure": "a calculated one from the Alexandria database"}, "ground_state": {"method": "r²SCAN", "program": "dft", "energy_above_hull_meV_per_atom": 22, "magnetic_order": "antiferromagnetic"}, "notes_on_the_results": {"notes": ["The parameters are for atoms at rest. Velocities are for the γ ray of 77.3 keV. The splitting has the sign of eQVzz, for the ground level's tabulated quadrupole moment Q of +547 mb (Stone, IAEA, INDC(NDS)-0833, 2021).", "At Au the isomer shift comes out as +2.43 mm/s.", "At Au the calculation gives a contact hyperfine field of size 103.7 T.", "By Löwdin's projections in the DFT code, Au's d orbitals hold 9.73 electrons, and dxy + dx²−y² − (dxz + dyz)/2 − dz² is 0.00, with z along the axis of Vzz. These counts move charge from anions to cations, so they compare only between sites with like neighbours, and to about 0.03 electron. A positive imbalance makes Vzz more positive, but uneven p orbitals, which aren't counted, often outweigh it.", "The isomer shift is against a source in Pt, from the density at the nucleus by a straight line that is fitted to the measured shifts of 12 sites. It misses those by nearly a fifth of their range, so the shift isn't given as a value."]}, "run_times": {"this_property": ["r²SCAN single point with electric field gradients (10 atoms, 2,700 k-points, spin-polarised): 6.2 min on 16 vCPUs (Intel Xeon).", "r²SCAN single point with electric field gradients on a coarser k-mesh as a check (10 atoms, 1,296 k-points, spin-polarised): 95 s on 16 vCPUs (Intel Xeon).", "r²SCAN single point (10 atoms, 648 k-points, spin-polarised): 45 s on 16 vCPUs (AMD EPYC).", "Together these used 2.3 vCPU-hours."]}}